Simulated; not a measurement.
{"formula": "SrOsO3", "space_group": "C2/m", "property": "orbital make-up of the electronic states", "method": {"name": "r²SCAN, with Löwdin's projections of the states", "program": "our DFT code", "known_error": "In our tests on 61 crystals, our DFT code and VASP agreed within 0.05 eV on a centre and 1 point on a share nine times in ten, but another choice of orbitals often changes a share by 10 to 60% of itself, and typically moves a centre by 0.1 eV, or by 0.3 for an early metal's d and 0.7 for a metal's p."}, "notes": ["Our DFT code projects the states on free atoms' orbitals, made orthogonal by Löwdin's method, and our own script averages over energy, so counts and shares are approximate.", "A shell's centre is the mean energy of the middle 80% of its filled states, over all its element's atoms, and its marks are the means around their 10% and 90% points. Its count includes its share of the bonds, so a formally empty shell has one too.", "What a shell has below the lowest energy that is counted, as in the 2s bands of N, O and F, is left out, so its count can be short.", "Energies are from the valence-band top, and states are counted down to −12 eV. A shell may have gaps between its marks, so its centre is a mean and needn't be a level. Weight in a distant band can pull a mark far out, and the centre too.", "The shares of the highest filled and the lowest empty state are means over any states that are degenerate with them. Those within 0.3 eV can differ, since a flatter band nearby can outweigh that state.", "The rest of the states lies in shells that aren't named, such as most elements' outer s, or in no orbital, as between the atoms. Most metals' empty p shells aren't projected on, so their neighbours' counts and shares take in part of that weight.", "The empty d shell of Sr is projected on for the shares, and not for the counts.", "The d shell of Sr is wide enough to take in part of the neighbours' states, so its weight in the filled states can be too high.", "These states are calculated without spin–orbit coupling, which would split Os 5d.", "The remaining notes are on the crystal's structure and ground state.", "The magnetic orders were compared without spin–orbit coupling, which is strong on Os, and can change which is lowest.", "r²SCAN can choose the wrong magnetic order, or give one to a crystal that really has none."], "caution": "The crystal's structure or ground state is in some doubt; see the notes after the results.", "values": {"filled_shells": {"Os 5d": {"electrons_per_atom": 5.6, "centre_eV": -5.03, "lower_mark_eV": -7.0, "upper_mark_eV": -0.7}, "O 2p": {"electrons_per_atom": 5.0, "centre_eV": -3.95, "lower_mark_eV": -6.7, "upper_mark_eV": -1.6}}, "shares_within_0.3_eV_of_the_valence_band_top_percent": {"Os 5d": 52, "O 2p": 43, "Sr 4d": 3, "the rest": 3}, "shares_within_0.3_eV_of_the_conduction_band_bottom_percent": {"Os 5d": 64, "O 2p": 29, "Sr 4d": 4, "the rest": 3}, "shares_of_the_highest_filled_state_percent": {"Os 5d": 50, "O 2p": 46, "Sr 4d": 2, "the rest": 3}, "shares_of_the_lowest_empty_state_percent": {"Os 5d": 62, "O 2p": 26, "Sr 4d": 8, "the rest": 4}}, "structure": {"cell": {"a": 12.936, "b": 5.755, "c": 4.235, "beta": 103.35}, "sites": [["Sr", "4i", 0.1635, 0, 0.2053], ["Os", "4i", 0.4369, 0, 0.2723], ["O", "4g", 0, 0.2832, 0], ["O", "8j", 0.1603, 0.2683, 0.6931]], "relaxed_in": "r²SCAN", "starting_structure": "a calculated one from the Alexandria database"}, "ground_state": {"method": "r²SCAN", "program": "our DFT code", "energy_above_hull_meV_per_atom": 2, "magnetic_order": "antiferromagnetic"}, "notes_on_the_results": {"notes": ["The remaining notes are on the crystal's structure and ground state.", "Without a U, the gap in r²SCAN of a compound with moments on an open d shell can be several times too narrow."]}, "run_times": {"this_property": ["Our DFT code, r²SCAN single point with density of states, 2 runs (20 atoms, 72 k-points, 672-point k-mesh for the density of states, spin-polarised): 88 s to 1.8 min each on 16 vCPUs (Intel Xeon).", "Of these, the runs added for the analysis of the shells (methods run: r²SCAN) used 23 vCPU-minutes.", "Of these, the runs added for the analysis of the band edges (methods run: r²SCAN) used 29 vCPU-minutes.", "A calculation may also rest on runs that weren't added for it."]}}